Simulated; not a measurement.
{"formula": "Bi4Ge3O12", "space_group": "I-43d", "property": "point defect", "of": {"defect": "O vacancy"}, "method": {"name": "DD-RSH-CAM supercell at one k-point, with the atoms held where r²SCAN left them after a search in PBEsol, and corrected for its size", "program": "VASP 6.6.1, with our DFT code for the band gap and the permittivities, and pydefect 0.10.1 for the correction", "known_error": "Seven anion vacancies' levels were 0.2 eV from measured ones on average."}, "notes": ["Charges from +2 to −4 were calculated, in a supercell of 76 atoms whose images lie 10.5 Å apart. There, at one k-point, VASP relaxed 14 defect structures with PBEsol, and then, with r²SCAN, the best at each charge that the defect held. A relaxation stops, often at its first step in the second functional, once it is predicted to gain under 4 meV more in the first or 8 meV in the second, and that gain is counted. One that runs out of steps may have up to 50 meV left. The size correction (after Kumagai and Oba) uses a static permittivity of 15.5.", "VASP then ran DD-RSH-CAM on seven of the defect's structures and on the perfect cell, with the atoms held. Those are the states that were stable in r²SCAN or might become so, and the hybrid hasn't tested any other charge. The valence-band top is the perfect cell's highest level, moved by r²SCAN's step from its k-point to the true top, and the gap of 6.1 eV is DD-RSH-CAM's by our DFT code. These values leave out spin–orbit coupling, which narrows the ground state's gap by 0.47 eV. DD-RSH-CAM's share of exact exchange falls from 100% at short range to 24% at long range, which is the inverse of the crystal's electronic permittivity, and is half way between at 0.4 Å.", "The study in r²SCAN has these doubts. A charge more negative than −2 would be unusual for this defect, and isn't counted. Its last electrons may be trapped on the host's atoms beside it. Whether a charge more negative than 0 is stable isn't known, since that turns on an energy that this method can't give. The hybrid ran only on its structures, so a level beside a charge of −3 isn't settled here either.", "Only the nearest neighbours are listed, so longer bonds may be left out.", "In our tests on nine oxides of Zn, Cd or main-group metals, DD-RSH-CAM's gap was always wider than the measured one, by 0.7 eV on average. So this gap may be too wide, and levels may lie nearer one edge or both than is given.", "The remaining notes are on the crystal's structure and ground state.", "With spin–orbit coupling a gap in r²SCAN is usually too narrow, so it needn't be nearer the real one than the gap without."], "caution": "Some of these results are doubtful; see the notes after them.", "structure": {"cell": {"a": 10.543}, "sites": [["Bi", "16c", 0.0865, 0.0865, 0.0865], ["Ge", "12a", 0.375, 0, 0.25], ["O", "48e", 0.0383, 0.1238, 0.6804]], "relaxed_in": "r²SCAN", "starting_structure": "a measured one from the Crystallography Open Database"}, "values": {"host_band_gap_eV": 6.09, "stable_charges": [2, 0], "further_charges_may_be_stable": true, "transition_levels": [{"charges": "+2/0", "above_valence_band_eV": 2.88, "below_conduction_band_eV": 3.21}]}, "ground_state": {"method": "r²SCAN", "program": "our DFT code", "energy_above_hull_meV_per_atom": 0, "magnetic_order": "none"}, "notes_on_the_results": {"notes": ["As the Fermi level rises through the gap, the defect's charge seems to go from +2 to 0, then −3, then −4. (+2/0) lies 2.88 eV above the valence-band top and 3.21 eV below the conduction-band bottom. It takes more than one electron at once (negative U), and there the charge +1 lies 0.53 eV higher. (0/−3) isn't settled, and came out 4.87 eV above the valence-band top and 1.22 eV below the conduction-band bottom. It takes more than one electron at once (negative U), and there the charge −1 lies 0.22 eV higher and −2 lies 0.10 eV higher. (−3/−4) isn't settled, and came out 5.44 eV above the valence-band top and 0.65 eV below the conduction-band bottom.", "Counting from the valence-band top, the study from r²SCAN's energies, in HSE06's gap of 5.0 eV, has (+2/0) at 1.93 eV; (0/−3) at 3.87 eV; (−3/−4) at 4.95 eV. That puts (+2/0) 3.02 eV, (0/−3) 1.08 eV and (−3/−4) 0.00 eV below HSE06's conduction-band bottom. Not all of that study's levels are settled.", "At a charge of +2, one Ge atom nearby moves 1.0 Å away from the site, and then has 4 O at 1.74 to 1.96 Å. At a charge of 0, its nearest Ge (at first 1.75 Å away) moves about 0.35 Å inwards. At a charge of −3, with one unpaired electron and 40% of the atoms' spin on one Bi, one O atom nearby moves 1.6 Å, and then has 1 Ge at 1.89 Å and 2 Bi at 2.30 Å. At a charge of −4, one O atom nearby moves 1.3 Å, and then has 1 Ge at 1.88 Å and 1 Bi at 2.21 Å, while one other O atom moves 0.7 Å away from the site.", "At a charge of −3, DD-RSH-CAM leaves a force of 1.4 eV/Å, net of any in the perfect cell, on an atom, so that state might gain up to some tenths of an eV by relaxing.", "The remaining notes are on the crystal's structure and ground state.", "The ground state's band edges weren't searched for again with spin–orbit coupling, so its gap with that may be too wide.", "Without spin–orbit coupling, a wide gap in r²SCAN of an oxide of Bi is typically within about 10% of the measured edge of absorption."]}, "run_times": {"this_property": ["Our DFT code, r²SCAN DFPT permittivity and Born charges with their ground state (38 atoms, 3×3×3 k-mesh): 87 s on 16 vCPUs (AMD EPYC).", "Our DFT code, RPA@r²SCAN dielectric matrix at one q-point with its ground state (38 atoms, 1 k-point, 2,444 empty bands, 100 eV screening cutoff): 54 s on 16 vCPUs (AMD EPYC).", "Our DFT code, DD-RSH-CAM single point (38 atoms, 2×2×2 k-mesh): 47 s on 16 vCPUs (AMD EPYC).", "Our DFT code, DD-RSH-CAM's screened stand-in single point with band energies (38 atoms, 2×2×2 k-mesh, bands at 2 k-points): 94 s on 16 vCPUs (AMD EPYC).", "Our DFT code, HSE06 single point with band energies (38 atoms, 2×2×2 k-mesh, bands at 2 k-points): 2.6 min on 16 vCPUs (Intel Xeon).", "Our DFT code, r²SCAN single point with band energies (38 atoms, 32 k-points, bands at 4 k-points): 48 s on 4 vCPUs (Intel Xeon).", "Our DFT code, r²SCAN DFPT Γ-point phonons, permittivity and Born charges with their ground state (38 atoms, 3×3×3 k-mesh): 12 min on 16 vCPUs (Intel Xeon).", "pydefect, finite-size charge corrections, 24 runs: 2 to 3 s each on 4 vCPUs (Intel Xeon), summing to 52 s.", "Its runs, timed or not, include those on the perfect crystal, and the semilocal search for the defect's structures."]}}